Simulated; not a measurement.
{"formula": "In2TeS2", "space_group": "I4_1md", "property": "lattice thermal conductivity", "of": {"temperature_K": 600}, "method": {"name": "the phonons' Boltzmann equation with three-phonon, four-phonon and isotope scattering, and wave-like tunnelling between branches, on forces from r²SCAN+rVV10", "program": "The DFT code, phono3py 4.13 and FourPhonon 1.3, with our own scripts for the force constants", "known_error": "In our test of r²SCAN near 300 K on 7 crystals with such strongly damped phonons, it was typically a factor of 1.4 from the measured value, and mostly too low."}, "notes": ["The crystal is taken as perfectly ordered, and any mixing of its elements on one kind of site, as in a solid solution, would usually lower the conductivity, and greatly if their masses differ widely.", "The conductivity is a mean over directions, for the perfect lattice as it is at 0 K, whether or not that survives to this temperature.", "The force constants were fitted to the forces in 128 randomly displaced supercells, with Born charges found by perturbation theory with r²SCAN.", "The strongest bonds set the cubic forces' share, which says little of a loosely held atom.", "The carriers' medians are weighted by the heat that each mode carries, and that of the free path needn't be the product of the other two. These medians follow whichever modes still carry the heat, so more scattering can raise them.", "Branches are counted from the lowest at each wavevector.", "The phonons' mesh has 810 wavevectors, and a listed mode's share of the heat is that of all its equivalent wavevectors together. The modes nearest Γ also stand for the longer waves that the mesh misses, so their shares, and those of the lowest frequencies, depend on the mesh. The four-phonon rates are sampled at random, so the lifetime and share of a mode that is scattered mostly that way can be far off.", "Tunnelling between branches is in the conductivity, and is left out of the shares of the heat and of the medians.", "The grains' walls are taken to scatter every phonon. The values by axis within one grain have the bulk crystal's tunnelling.", "Wavevectors q are in the reciprocal axes of the conventional cell.", "The values leave out spin–orbit coupling.", "The remaining notes are on the crystal's structure and ground state.", "The gap in r²SCAN+rVV10 is typically 20 to 30% too narrow, by our tests."], "caution": "Some of these results are doubtful; see the notes after them.", "values": {"conductivity_W_per_m_K": 0.81, "conductivity_by_axis_W_per_m_K": {"a": 0.8, "b": 0.8, "c": 0.82}, "isotopically_pure_conductivity_W_per_m_K": 0.81, "conductivity_in_100_nm_grains_W_per_m_K": 0.61, "conductivity_by_axis_within_one_100_nm_grain_W_per_m_K": {"a": 0.62, "b": 0.62, "c": 0.6}, "frequency_below_which_heat_is_carried_in_100_nm_grains_cm-1": {"50%": 28, "90%": 128}, "percent_of_heat_by_the_lowest_three_branches_in_100_nm_grains": 59, "lattice_thermal_diffusivity_mm2_per_s": 0.62, "isochoric_heat_capacity_MJ_per_m3_K": 1.31, "heat_carriers": {"median_free_path_nm": 20, "median_speed_km_per_s": 1.4, "median_lifetime_ps": 14, "percent_of_heat_capacity_that_carries_half_the_heat": 0.64}, "frequency_below_which_heat_is_carried_cm-1": {"50%": 21, "90%": 120}, "percent_of_heat_by_frequency_cm-1": {"0 to 20": 47, "20 to 40": 25, "40 to 60": 10, "60 to 80": 2, "80 to 100": 1, "100 to 120": 5, "120 to 140": 7, "over 140": 3}, "percent_of_heat_by_branch": {"1": 16, "2": 35, "3": 18, "4": 1, "5": 4, "6": 3, "7 to 30": 22}, "modes_that_carry_the_most_heat": [{"branch": 2, "at": "q = (1/9, 0, 1/5)", "equivalent_wavevectors": 8, "frequency_cm-1": 14, "speed_km_per_s": 1.8, "lifetime_ps": 66, "percent_of_heat": 6.5}, {"branch": 2, "at": "q = (1/9, 0, 0)", "equivalent_wavevectors": 4, "frequency_cm-1": 9, "speed_km_per_s": 1.8, "lifetime_ps": 130, "percent_of_heat": 6.4}, {"branch": 3, "at": "q = (1/9, 0, 0)", "equivalent_wavevectors": 4, "frequency_cm-1": 14, "speed_km_per_s": 2.8, "lifetime_ps": 36, "percent_of_heat": 4.3}, {"branch": 3, "at": "q = (0, 0, 1/5)", "equivalent_wavevectors": 2, "frequency_cm-1": 18, "speed_km_per_s": 2.7, "lifetime_ps": 41, "percent_of_heat": 3.2}, {"branch": 3, "at": "q = (1/9, 0, 1/5)", "equivalent_wavevectors": 8, "frequency_cm-1": 21, "speed_km_per_s": 2.2, "lifetime_ps": 19, "percent_of_heat": 3.2}, {"branch": 2, "at": "q = (1/9, 1/9, 0)", "equivalent_wavevectors": 4, "frequency_cm-1": 13, "speed_km_per_s": 1.7, "lifetime_ps": 74, "percent_of_heat": 3.0}, {"branch": 2, "at": "q = (1/9, 1/9, 1/5)", "equivalent_wavevectors": 8, "frequency_cm-1": 16, "speed_km_per_s": 1.6, "lifetime_ps": 39, "percent_of_heat": 2.8}, {"branch": 1, "at": "q = (1/9, 1/9, 1/5)", "equivalent_wavevectors": 8, "frequency_cm-1": 14, "speed_km_per_s": 1.5, "lifetime_ps": 34, "percent_of_heat": 2.2}], "heat_capacity_weighted_anharmonic_linewidth_percent_of_frequency": 4.9, "that_linewidth_without_four_phonon_scattering_percent": 2.8, "cubic_forces_at_classical_thermal_displacements_percent_of_harmonic": 28, "four_phonon_percent_of_heat_carrying_phonons_scattering": 31, "tunnelling_percent_of_conductivity": 14}, "structure": {"cell": {"a": 7.53, "c": 10.926}, "sites": [["In", "8b", 0, 0.2286, 0], ["Te", "4a", 0, 0, 0.5843], ["S", "8b", 0, 0.2555, 0.2255]], "relaxed_in": "r²SCAN+rVV10", "starting_structure": "a calculated one, made by putting other elements into a structure from the Materials Project or the Crystallography Open Database and relaxing it with the learned potential PET-OMat"}, "ground_state": {"method": "r²SCAN+rVV10", "program": "dft", "energy_above_hull_meV_per_atom": 35, "magnetic_order": "none"}, "notes_on_the_results": {"notes": ["The conductivity would be 50% higher without four-phonon scattering, and unchanged in the relaxation-time approximation.", "Our own correction for the longest sound waves, which phono3py's mesh samples poorly, gives 13% of the conductivity.", "Tunnelling isn't calculated again for the mean values without four-phonon scattering, with one isotope of each element and in grains, but is held at 0.12 W/(m K).", "By the fitted force constants, the lowest optical mode at Γ is 30 cm⁻¹, moving the atoms mostly perpendicular to c, with 83% of its kinetic energy on In and 17% on S; and the lowest mode of the waves that double the cell, at q = (1/2, 0, 1/2), is 22 cm⁻¹, moving the atoms mostly perpendicular to c, with 54% of its kinetic energy on In, 32% on Te and 14% on S. Under 40 cm⁻¹ the fit can be off by tens of cm⁻¹, and can hide a weak instability.", "At 600 K its phonons are strongly damped. Heat then also shifts their frequencies, which is left out, and can change the value by a third or more.", "A separate calculation of its harmonic spectrum, by frozen waves, found no imaginary mode at its own wavevectors."]}, "run_times": {"this_property": ["Drawing of randomly displaced supercells: 1 s on 4 vCPUs (AMD EPYC).", "r²SCAN+rVV10 single point, 132 runs: from 6 s (30 atoms, 9 k-points) to 30 s (40 atoms, 9 k-points) on 16 vCPUs (AMD EPYC), summing to 28 min.", "r²SCAN DFPT permittivity and Born charges with their ground state (10 atoms, 75 k-points, further k-points of its own for the field's response): 21 s on 16 vCPUs (AMD EPYC).", "phono3py and FourPhonon, phonon Boltzmann transport with three-phonon scattering and randomly sampled four-phonon processes, after a fit of force constants to given forces (10 atoms, 810 three-phonon q-points): 2.7 min on 16 vCPUs (AMD EPYC).", "Together these used 8.4 vCPU-hours."]}}